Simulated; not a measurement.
{"formula": "Ho2O3", "space_group": "P-3m1", "property": "band gap under pressure", "method": {"name": "r²SCAN, from cells of slightly less and more volume with the shape and atoms relaxed, at 0 K", "program": "our DFT code", "known_error": "In our tests of r²SCAN on nine mostly stiff crystals without moments, the gap's dE/d ln V was on average 1.0 eV from the measured one and its dE/dP 7 meV per GPa, though a soft crystal's error per GPa can be many times that; none of those tests used our PAW files with 4f in the core."}, "notes": ["With 4f held in the core, the band edges are those of the other electrons, and the real crystal may have a 4f level between them.", "The remaining notes are on the crystal's structure and ground state.", "Ho is calculated as trivalent, with its 4f electrons held in the core, so their moment and levels are left out. Its PAW file is pslibrary's, regenerated with an added f projector that was set by agreement with VASP.", "The gap in r²SCAN is usually too narrow, but the 4f levels that are left out, above all Pr's and Tb's, can really lie inside a wide gap, and make the real one narrower still."], "caution": "The crystal's structure or ground state is in some doubt; see the notes after the results.", "structure": {"cell": {"a": 3.63, "c": 5.781}, "sites": [["Ho", "2d", "1/3", "2/3", 0.2493], ["O", "1a", 0, 0, 0], ["O", "2d", "1/3", "2/3", 0.646]], "relaxed_in": "r²SCAN", "starting_structure": "a calculated one from the Open Quantum Materials Database"}, "values": {"gap_slope_with_pressure_meV_per_GPa": 12.1, "gap_slope_with_log_volume_eV": -1.89, "least_direct_gap_slope_with_log_volume_eV": -7.4, "hydrostatic_bulk_modulus_GPa": 156}, "measured": ["Measured on Ho2O3 (Ia-3): bulk modulus 134 GPa (293 K)."], "ground_state": {"method": "r²SCAN", "program": "our DFT code", "energy_above_hull_meV_per_atom": 52, "band_gap_eV": 4.79, "magnetic_order_without_4f_moments": "none"}, "notes_on_the_results": {"notes": ["With 2% less and more volume (steps of 0.02 in ln V), and the shape and atoms relaxed, the pressure changes by +3.25 and −3.00 GPa, which is a bulk modulus of 156 GPa. Each 1% of volume changes a by 0.22% and c by 0.56%.", "The r²SCAN gap changes by +36 meV when squeezed and by −39 meV when stretched, so dE/d ln V is −1.89 eV and dE/dP is 12.1 meV per GPa.", "The least direct gap changes by +151 meV when squeezed and by −145 meV when stretched, so its dE/d ln V is −7.40 eV and its dE/dP is 47.4 meV per GPa.", "The remaining notes are on the crystal's structure and ground state.", "The crystal lies 52 meV per atom above another structure of this formula, a measured one (COD 2101512) in space group Ia-3."]}, "run_times": {"this_property": ["Our DFT code, r²SCAN relaxation in a fixed cell, 5 runs (5 atoms, 700 k-points): from 8 s (2 steps) to 15 s (4 steps) on 4 vCPUs, summing to 50 s.", "Our DFT code, r²SCAN single point with band energies, 3 runs (5 atoms, 196 k-points, bands at 65 k-points): 6 s each on 4 vCPUs (Intel Xeon), summing to 18 s.", "Together these used 4.5 vCPU-minutes."]}}